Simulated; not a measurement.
{"formula": "SrPt2Au10", "space_group": "Fmmm", "property": "plasma frequency and Fermi velocity", "method": {"name": "r²SCAN", "program": "The DFT code and BoltzTraP2 26.3.1", "known_error": "In our tests on 28 metals, its plasma frequencies missed the measured ones by 13% in the median and were mostly too high, most of all in the magnets Fe and FeSn, at 1.7 and 2.6 times the measured."}, "notes": ["BoltzTraP2 interpolated the bands from 8007 irreducible k-points. The sums over the Fermi surface are at 300 K, without spin–orbit coupling. The plasma frequency is Drude's, unscreened. All electrons are taken to have one mean free path λ, which isn't calculated. Correlations that make electrons heavier are left out."], "structure": {"cell": {"a": 5.704, "b": 13.058, "c": 13.253}, "sites": [["Sr", "4a", 0, 0, 0], ["Pt", "8d", 0.25, 0, 0.25], ["Au", "8e", 0.25, 0.25, 0], ["Au", "16m", 0, 0.1089, 0.3896], ["Au", "16m", 0, 0.1697, 0.174]], "relaxed_in": "r²SCAN", "starting_structure": "a calculated one from the Alexandria database"}, "values": {"plasma_frequency_eV": 4.56, "rms_fermi_velocity_1e5_m_per_s": 7.37, "resistivity_times_mean_free_path_1e-16_ohm_m2": 18.4, "lowest_plasma_frequency_eV": 3.89, "highest_plasma_frequency_eV": 4.98, "resistivity_times_mean_free_path_along_best_axis_1e-16_ohm_m2": 15.7, "resistivity_times_mean_free_path_along_worst_axis_1e-16_ohm_m2": 24.1}, "ground_state": {"method": "r²SCAN", "program": "dft", "energy_above_hull_meV_per_atom": 22, "magnetic_order": "none"}, "notes_on_the_results": {"notes": ["The plasma frequency is 4.98 eV along b, 4.73 along c and 3.89 along a, with a root mean square of 4.56. On their own k-mesh, these sums have 0.28 states per eV and atom at the Fermi level.", "The resistivity times λ is 15.7 × 10⁻¹⁶ Ω m² along b, 17.2 along c and 24.1 along a, with a harmonic mean of 18.4."]}, "run_times": {"this_property": ["r²SCAN single point with band energies, 25 runs (13 atoms, 180 k-points): from 11 s (bands at 69 k-points) to 46 s (bands at 709 k-points) on 16 vCPUs, summing to 15 min.", "BoltzTraP2, band interpolation and Boltzmann transport, 5 runs (13 atoms, 6 bands): from 6 s (69 irreducible k-points) to 50 s (2,835 irreducible k-points) on 4 vCPUs (Intel Xeon), summing to 81 s.", "BoltzTraP2, band interpolation and Boltzmann transport (13 atoms, 6 bands, 8,007 irreducible k-points): 5.1 min on 32 vCPUs (AMD EPYC).", "Together these used 6.7 vCPU-hours."]}}